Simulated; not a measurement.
{"formula": "Ca2Sn", "space_group": "Pnma", "property": "point defect", "of": {"defect": "Ca vacancy", "site": ["Ca", "4c", 0.0216, 0.25, 0.1839]}, "method": {"name": "r²SCAN supercell at one k-point, searched from several starting structures in PBEsol, corrected for its size, and set against HSE06's band edges", "program": "VASP 6.6.1, with our DFT code for the band edges and the permittivity, and pydefect 0.10.1 for the correction"}, "notes": ["At a charge of 0 or above, the vacancy's holes can bond the anions around it in many ways. So further starting structures brought those anions together, or moved one towards the empty site. The most promising new structures, if any, were also relaxed in r²SCAN, and count where it finds them clearly lower. A still lower one isn't ruled out."], "caution": "Some of these results are doubtful; see the notes after them.", "structure": {"cell": {"a": 7.926, "b": 5.067, "c": 9.532}, "sites": [["Ca", "4c", 0.0216, 0.25, 0.1839], ["Ca", "4c", 0.1574, 0.25, 0.5715], ["Sn", "4c", 0.2508, 0.25, 0.8921]], "relaxed_in": "r²SCAN", "starting_structure": "a calculated one from the Materials Project"}, "values": {"host_band_gap_eV": 0.39, "stable_charges": [0, -1, -2], "transition_levels": [{"charges": "0/-1", "above_valence_band_eV": 0.01, "below_conduction_band_eV": 0.38, "kind": "shallow acceptor"}, {"charges": "-1/-2", "above_valence_band_eV": 0.03, "below_conduction_band_eV": 0.36, "kind": "shallow acceptor"}], "formation_energy_with_fermi_level_at_valence_band_top_eV": {"0": 1.3, "-1": 1.31, "-2": 1.35}, "formation_energy_with_fermi_level_in_mid_gap_eV": 0.96, "growth_for_these_energies": {"favours_the_defect": "most", "chemical_potentials_from_elements_at_0_K_eV": {"Ca": -0.8}, "in_equilibrium_with": ["solid CaSn from the Materials Project"]}, "opposite_growth": {"chemical_potentials_from_elements_at_0_K_eV": {"Ca": 0.0}, "in_equilibrium_with": ["elemental Ca"], "adds_to_formation_energy_eV": 0.8}}, "ground_state": {"method": "r²SCAN", "program": "our DFT code", "energy_above_hull_meV_per_atom": 0, "magnetic_order": "none"}, "notes_on_the_results": {"notes": ["Charges from +2 to −2 were calculated, in a supercell of 48 atoms whose images lie 12.4 Å apart. There, at one mean-value k-point, away from Γ, VASP relaxed 20 defect structures with PBEsol, and then, with r²SCAN, the best at each charge that the defect held. A relaxation stops, often at its first step in the second functional, once it is predicted to gain under 4 meV more in the first or 8 meV in the second, and that gain is counted. One that runs out of steps may have up to 50 meV left. The size correction (after Kumagai and Oba) uses a static permittivity of 22 to 26 by axis, from our DFT code's perturbation theory with r²SCAN. That functional gives this crystal a direct gap of only 0.31 eV, so the permittivity is a rough one, from a coarse k-mesh that avoids the points of high symmetry. Of two sites it is on the one that is lowest at a charge of −2, by 0.05 eV in PBEsol. Its other charges were started only there, and on another site its levels may differ.", "Aligned by the mean electrostatic potential, HSE06's valence-band top lies 0.03 eV below r²SCAN's, and its conduction-band bottom 0.04 eV above r²SCAN's, whose gap is 0.32 eV with the supercell's settings. These values leave out spin–orbit coupling, which hardly changes the ground state's gap. Unless it is said below, a deep level stays put while those edges move, so its depth changes by that edge's shift.", "The level (0/−1) is shallow: no deeper state of its hole was found by a search that began in PBEsol, and a hydrogen-like model with a calculated band mass of 0.36 free-electron masses binds it by under 0.01 eV. The level (−1/−2) is shallow: no deeper state of its hole was found by a search that began in PBEsol, and a hydrogen-like model with a calculated band mass of 0.36 free-electron masses binds it by roughly 0.034 eV.", "At a charge of −2, its 5 nearest Sn (at first 3.32 to 3.69 Å away) move about 0.2 Å outwards, and its 6 nearest Ca (at first 3.72 to 3.85 Å away) move by up to 0.1 Å outwards and 0.4 Å inwards.", "With the Fermi level at the valence-band top, the formation energy is 2.90 eV at a charge of +2 and 2.54 eV at +1. By these runs those charges are never stable, and in a larger cell the defect may not keep them.", "The remaining notes are on the crystal's structure and ground state.", "In r²SCAN, a gap as narrow as this crystal's is often half the real one, or less."], "on_the_method": {"known_error": "This sort of defect wasn't checked systematically, but donors' levels deeper than 0.1 eV were 0.4 eV from measured ones on average, and anion vacancies' 0.6 eV; formation energies were 0.5 eV off for Schottky and Frenkel pairs, nearly all in halides, and a like calculation of neutral oxygen vacancies was 0.8 eV off."}}, "run_times": {"this_property": ["Our DFT code, r²SCAN single point (12 atoms, 45 k-points): 11 s on 4 vCPUs (AMD EPYC).", "Our DFT code, HSE06 single point with band energies (12 atoms, 54 k-points, bands at 3 k-points): 4.5 min on 16 vCPUs (AMD EPYC).", "Our DFT code, r²SCAN single point with band energies (12 atoms, 54 k-points, bands at 4 k-points): 12 s on 4 vCPUs (AMD EPYC).", "Our DFT code, r²SCAN DFPT permittivity and Born charges with their ground state (12 atoms, 45 k-points): 3.5 min on 16 vCPUs (AMD EPYC).", "Our DFT code, r²SCAN DFPT Γ-point phonons with their ground state (12 atoms, 45 k-points): 17 min on 16 vCPUs (AMD EPYC).", "pydefect, finite-size charge corrections, 18 runs: 2 s each on 4 vCPUs (AMD EPYC), summing to 36 s.", "Its runs, timed or not, include those on the perfect crystal, and any on an element, but not those behind its hull of competing phases."]}}